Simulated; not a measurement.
{"step": "Al(C2H5)2F* → Al(C2H5)F* + C2H5*", "face": "Al₃Ta(110)", "about": "Part of a network of reactions for the thermal atomic layer deposition of Al3Ta on itself. The slab was cut from the crystal at rev-vdW-DF2's lattice (a = 3.846, c = 8.550 Å), and is 8.1 Å thick, with its lowest 57% of atoms held and Al outermost. In rev-vdW-DF2 it had the lowest surface energy of 23 endings of 9 low-index faces that aren't polar, each in its smallest cell, at chemical potentials midway between those of the film's equilibria with its two neighbouring solids. In rev-vdW-DF2's tests of this slab with Cl, CO and an adatom, a finer k-mesh than the energies' moved an energy of adsorption by up to 0.01 eV (0.7%), a wider cell (where the site was the same) by 0.01 eV (0.6%), and more held layers by 0.04 eV (2.3%), where the percentages are of those energies' mean size.", "method": "Plane-wave PAW DFT in our DFT code. rev-vdW-DF2 made the structures and vibrations, from starts that learned potentials proposed, and r²SCAN+rVV10, optB88-vdW and RPBE are single points on those structures. optB88-vdW is close kin to rev-vdW-DF2, so their agreement shows little, and RPBE has no dispersion, so it binds large fragments too weakly. A star marks what is adsorbed. Each fragment is alone in its cell on a clean face, where a film that grows is crowded and rough. Energies are electronic, with no zero-point energy unless they say so. The slab is Al66Ta18, with its lowest 48 atoms held, in a cell of 1.40 nm² by 25 Å, with a dipole correction. Its k-mesh is 2×2 shifted for structures and 3×3 for energies, which are extrapolated from a Gaussian smearing of 0.2 eV. Each energy had a search for lower electronic states. rev-vdW-DF2's also tested for a magnet, and the other methods have spin only where it found one. Wavenumbers are with the slab held still, so by the reduced mass the stretch of a bond to one of its atoms is too low, by up to about half where that atom is much the lighter. Reactants and products are each at their lowest found, and apart, from runs that aren't among those timed here. Free molecules and solids were relaxed in rev-vdW-DF2 too, in cells and meshes of their own, and each method has one cutoff for them and the slab. Atoms count as bonded within 1.22 times the sum of their covalent radii plus 0.1 Å, and hollows of different stacking aren't told apart.", "search": "The learned potential PET-MAD began 18 scans and 40 guesses with the bonds half made, and refined the lowest, which it also tried at 24 other places. Another learned potential climbed from 32 copies of the lowest tops. DFT tried 2 of the lowest paths, and a lower one may exist. Moves between sites and conformers are taken to be faster than the step. One calculator jumped between all these structures, which is the likely cause of any warning on its trajectory's energy.", "known_errors": ["Against 15 barriers of small molecules on Ru, Rh, Ir and NiAl, derived from measurements (three are those of functionals that match molecular beams, one of them RPBE), the mean absolute error was 0.41 eV (46% of the mean size) in rev-vdW-DF2, 0.50 (55%) in r²SCAN+rVV10, 0.35 (39%) in optB88-vdW and 0.16 (18%) in RPBE. On average rev-vdW-DF2 put the 7 from the gas 0.56 eV (77%) too low, the 5 splittings on the surface 0.29 eV (31%) too low and the 3 recombinations 0.28 eV (22%) too high. In rev-vdW-DF2, 29 differences between them of over 0.2 eV (0.87 on average) were 58% off, and 86% had the right sign. So rev-vdW-DF2 missed our pass mark (0.2 eV and 25%, with differences under 50% off and 85% right in sign). RPBE met it. Trends between faces are barely tested. No measured case had a halogen, a precursor or a large ligand, or was on Mo or a silicide.", "In all 26 whole reactions that were checked against tabulated enthalpies (of metal halides, carbonyls and RuO₄), all four methods put the way from the gaseous precursor to the film too far uphill, by a mean 1.6 to 1.9 eV a molecule (47% to 57% of the mean size). Their spread doesn't show this error, and how it's shared among the steps is unknown.", "A random 162 steps were searched again on PET-MAD alone, about three times as hard and from another seed. In rev-vdW-DF2 its top was over 0.1 eV lower (about 14% of a typical barrier) in 24, and that much higher in 11. Only 10 of the lower ones were converged saddles that lead to the products, and those were at most 0.5 eV lower.", "As a test of the program alone, VASP made r²SCAN+rVV10 single points on the same structures for 1099 steps of smaller fragments without spin. Its barriers differed from our DFT code's by a mean 0.004 eV (0.6% of their mean size), and by at most 0.03."], "outcome": "The top is a saddle that was converged on DFT's forces, with a negative curvature along its mode. DFT relaxations from its two sides gave the structures before and after it. Those could stop at 0.05 eV/Å, so either may be a shelf and no true minimum.", "top_above_the_reactants_eV": {"rev-vdW-DF2": 0.05, "r²SCAN+rVV10": 0.09, "optB88-vdW": 0.05, "RPBE": 0.03, "range": "0.06 eV, of values near zero (0.04 eV without RPBE)"}, "top_above_the_free_molecule_eV": {"rev-vdW-DF2": -1.69, "r²SCAN+rVV10": -1.91, "optB88-vdW": -1.7, "RPBE": -0.64, "range": "1.27 eV, 86% of their mean size (0.22 eV without RPBE)", "signs": "agree"}, "reaction_energy_eV": {"rev-vdW-DF2": 0.23, "r²SCAN+rVV10": 0.35, "optB88-vdW": 0.21, "RPBE": 0.03, "range": "0.32 eV, 156% of their mean size (0.14 eV without RPBE)", "signs": "too near zero to tell"}, "rates": {"about": "By transition-state theory, at kT/h over the highest in free energy of the top and the two sides, with no tunnelling, diffusion or count of equivalent paths. Where two fragments meet, a constant is per site, and is to be multiplied by both coverages. The adsorbate's atoms vibrate harmonically on a rigid slab, with imaginary modes and those under 50 cm⁻¹ raised to that, which understates the entropy of what is loosely bound.", "°C": [200, 300, 400], "forward": {"rev-vdW-DF2_zero_point_change_to_the_top_eV": -0.02, "rev-vdW-DF2_prefactor_over_the_top_at_300_°C_per_s": "4.9e+12", "log10_rate_constant_per_s": {"rev-vdW-DF2": [11.4, 11.9, 12.3], "r²SCAN+rVV10": [10.1, 10.8, 11.4], "optB88-vdW": [11.6, 12.1, 12.4], "RPBE": [12.5, 12.5, 12.6], "range": [2.4, 1.7, 1.2], "range_without_RPBE": [1.5, 1.3, 1.0]}}, "backward": {"rev-vdW-DF2_zero_point_change_to_the_top_eV": 0.0, "rev-vdW-DF2_prefactor_over_the_top_at_300_°C_per_s": "8.7e+11", "log10_rate_constant_per_s": {"rev-vdW-DF2": [13.0, 13.1, 13.1], "r²SCAN+rVV10": [13.0, 13.1, 13.1], "optB88-vdW": [13.0, 13.1, 13.1], "RPBE": [11.9, 11.9, 11.9], "range": [1.1, 1.2, 1.2], "range_without_RPBE": [0.0, 0.0, 0.0]}}, "from_the_gas": {"about": "Of an ideal gas that is trapped at every collision, and then either leaves or takes this step, on 15 sites a nm².", "collisions_per_site_and_s_at_10_Pa": [7900.0, 7200.0, 6600.0], "log10_chance_per_collision": {"rev-vdW-DF2": [0.0, 0.0, 0.0], "r²SCAN+rVV10": [0.0, 0.0, 0.0], "optB88-vdW": [0.0, 0.0, 0.0], "RPBE": [-0.2, -0.8, -1.4], "range": [0.2, 0.8, 1.4], "range_without_RPBE": [0.0, 0.0, 0.0]}}}, "in_rev-vdW-DF2": {"apart": {"Al(C2H5)2F*": "Al to 2 Al and 1 Ta; C to 1 Al; F to 1 Al", "Al(C2H5)F*": "Al to 4 Al and 1 Ta; F to 1 Al", "C2H5*": "C to 1 Al"}, "along_the_path": {"before": {"eV_against_the_top_on_the_structures_mesh": -0.03, "parting_Al1–C9_Å": 2.18, "bonded": "Al to 3 Al and 1 Ta; C to 1 Al; F to 1 Al"}, "top": {"eV_against_the_top_on_the_structures_mesh": 0.0, "parting_Al1–C9_Å": 2.55, "bonded": "Al to 4 Al and 1 Ta; C to 1 Al; F to 1 Al"}, "after": {"eV_against_the_top_on_the_structures_mesh": -0.01, "parting_Al1–C9_Å": 2.94, "bonded": "Al to 4 Al and 1 Ta; C to 1 Al; F to 1 Al"}}, "at_the_top": {"bonds_to_the_slab_Å": {"Al1–Ta(s)": [2.73], "Al1–Al(s)": [2.78, 2.85, 3.04, 3.06], "C9–Al(s)": [2.11], "F16–Al(s)": [1.9]}, "own_bonds_Å": {"Al1–C2": 1.98, "C2–C5": 1.53, "C9–C12": 1.54, "Al1–F16": 1.88}, "bader_charge_e": -0.92, "bader_charges_e": {"Al1": 1.56, "C2": -0.64, "C5": 0.03, "C9": -0.76, "C12": 0.03, "F16": -0.97}, "work_function_eV": {"clean": 4.01, "with_it": 3.95}, "d_band_centre_of_the_bonded_atoms_when_clean_eV": 0.47, "largest_move_of_a_slab_atom_Å": 0.24, "wavenumbers_cm-1": "17i 42 56 77 85 94 132 160 171 198 210 228 255 282 320 381 438 501 573 605 871 896 932 932 975 995 1160 1173 1198 1210 1358 1363 1382 1395 1425 1430 1446 1452 2876 2883 2888 2902 2921 2927 2956 2957 2960 2992", "structure_Å": "Al1 0.00 0.00 1.48; C2 1.16 -0.20 3.07; H3 1.53 -1.24 3.05; H4 0.50 -0.15 3.96; C5 2.35 0.76 3.23; H6 2.04 1.82 3.23; H7 3.07 0.64 2.40; H8 2.91 0.58 4.16; C9 -1.29 2.03 2.34; H10 -1.27 3.13 2.39; H11 -0.41 1.77 2.96; C12 -2.56 1.51 3.04; H13 -3.47 1.91 2.55; H14 -2.61 1.82 4.09; H15 -2.64 0.41 3.00; F16 -1.23 -1.37 1.85; Ta(s) 0.15 0.00 -1.25; Al(s) -1.26 2.14 0.24; Al(s) 1.51 -2.14 -0.07; Al(s) 1.52 2.15 -0.08; Al(s) -1.30 -2.14 0.11"}}, "notes": ["No barrier was sought between the gas and its adsorbed state.", "In rev-vdW-DF2, r²SCAN+rVV10, optB88-vdW the top lies below the reactants or the products, so the barrier is only the rise to the higher of those."], "run_times": ["a search for a fragment's poses with the learned potential PET-MAD (100 atoms): 1,151 s on 16 vCPUs (Intel Xeon).", "a search for a step's saddles with the learned potential PET-MAD (100 atoms): 909 s on 16 vCPUs (AMD EPYC).", "rev-vdW-DF2 search for a saddle and its ends in our DFT code, with the learned potential PET-MAD choosing the steps (100 atoms): 638 s on 16 vCPUs (Intel Xeon).", "rev-vdW-DF2 relaxation of a slab in our DFT code (84 atoms): 35 s on 16 vCPUs (AMD EPYC).", "rev-vdW-DF2 single point on a slab in our DFT code, with a search for lower electronic states, 3 runs (84 to 100 atoms): 18 to 240 s each on 16 vCPUs (AMD EPYC).", "r²SCAN+rVV10 single point on a slab in our DFT code, with a search for lower electronic states, 2 runs (84 to 100 atoms): 121 to 126 s each on 16 vCPUs (AMD EPYC).", "optB88-vdW single point on a slab in our DFT code, with a search for lower electronic states, 2 runs (84 to 100 atoms): 29 to 55 s each on 16 vCPUs (AMD EPYC).", "RPBE single point on a slab in our DFT code, with a search for lower electronic states, 2 runs (84 to 100 atoms): 28 to 117 s each on 16 vCPUs (AMD EPYC, Intel Xeon).", "searches for saddles and their ends with a learned potential, and not DFT (100 atoms): 76 s on one shared H100.", "rev-vdW-DF2 force constants of an adsorbate by finite differences in our DFT code, 3 runs (100 atoms): 531 to 630 s each on 16 vCPUs (AMD EPYC)."]}